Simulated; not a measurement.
{"formula": "MnTiV2O6", "space_group": "P1", "property": "band gap and magnetic moments under pressure", "method": {"name": "r²SCAN+U (U = 1.7 eV on Mn, 1.4 eV on Ti and 1 eV on V), from cells of slightly less and more volume with the shape and atoms relaxed, at 0 K", "program": "dft", "known_error": "In our tests of r²SCAN on nine mostly stiff crystals without moments, the gap's dE/d ln V was on average 1.0 eV from the measured one and its dE/dP 7 meV per GPa, though a soft crystal's error per GPa can be many times that, and those tests say nothing of a magnet's slopes."}, "notes": ["The remaining notes are on the crystal's structure and ground state.", "In our tests on oxides, the gap in r²SCAN with a U missed measured ones by 0.5 eV on average, and was about as often too wide as too narrow.", "r²SCAN+U can choose the wrong magnetic order, or give one to a crystal that really has none.", "With a U, an order of the d orbitals can distort a crystal far more than it really does."], "caution": "The crystal's structure or ground state is in some doubt; see the notes after the results.", "values": {"gap_slope_with_pressure_meV_per_GPa": null, "gap_slope_with_log_volume_eV": null, "least_direct_gap_slope_with_log_volume_eV": null, "log_moment_slope_with_log_volume": null, "hydrostatic_bulk_modulus_GPa": null}, "structure": {"cell": {"a": 5.09, "b": 5.098, "c": 5.462, "alpha": 89.73, "beta": 62.58, "gamma": 60.58}, "sites": [["Mn", "1a", 0, 0, 0], ["Ti", "1a", 0.9942, 0.5055, 0.5253], ["V", "1a", 0.5825, 0.707, 0.1324], ["V", "1a", 0.5826, 0.203, 0.6313], ["O", "1a", 0.0756, 0.5893, 0.8379], ["O", "1a", 0.0921, 0.7953, 0.3506], ["O", "1a", 0.4466, 0.1263, 0.3555], ["O", "1a", 0.5, 0.9173, 0.8358], ["O", "1a", 0.7552, 0.329, 0.8288], ["O", "1a", 0.7656, 0.4395, 0.3548]], "relaxed_in": "r²SCAN+U (U = 1.7 eV on Mn, 1.4 eV on Ti and 1 eV on V)", "starting_structure": "a calculated one from the Alexandria database"}, "ground_state": {"method": "r²SCAN+U", "program": "dft", "energy_above_hull_meV_per_atom": 29, "band_gap_eV": 0.96, "magnetic_order": "ferrimagnetic"}, "notes_on_the_results": {"notes": ["Under pressure the cell's shape doesn't follow smoothly, so the numbers that follow may be far off, and don't count as results. With 2% less and more volume (steps of 0.02 in ln V), and the shape and atoms relaxed, in the same magnetic order, the pressure changes by +4.15 and −3.80 GPa, which is a bulk modulus of 199 GPa. Each 1% of volume changes a by 0.31%, b by 0.30% and c by 0.36%, and the angles too. The r²SCAN+U gap changes by −40 meV when squeezed and by +40 meV when stretched, so dE/d ln V is 2.00 eV and dE/dP is −10.1 meV per GPa. The least direct gap changes by −38 meV when squeezed and by +39 meV when stretched, so its dE/d ln V is 1.91 eV and its dE/dP is −9.6 meV per GPa. The integral of the spin density's size, which is 0.88 μB per atom, changes by −0.47% when squeezed and by +0.46% when stretched, so d ln m/d ln V is 0.23. The net moment doesn't change.", "The remaining notes are on the crystal's structure and ground state.", "The crystal's relaxation began in space group R3 with 10 atoms in the primitive cell, and didn't keep that symmetry."]}, "run_times": {"this_property": ["r²SCAN+U relaxation in a fixed cell, 11 runs (10 atoms, 432 k-points, spin-polarised): from 46 s (1 step) to 3.1 min (7 steps) on 16 vCPUs (AMD EPYC), summing to 22 min.", "r²SCAN+U single point with band energies, 3 runs (10 atoms, 432 k-points, spin-polarised): from 37 s (bands at 160 k-points) to 41 s (bands at 130 k-points) on 16 vCPUs (AMD EPYC), summing to 2.0 min.", "Together these used 6.3 vCPU-hours."]}}